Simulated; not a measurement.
{"formula": "Pb2CrCl6", "space_group": "P2_1/c", "property": "magnetic ground state among collinear orders", "method": {"name": "r²SCAN+U+rVV10 (U = 1 eV on Cr)", "program": "dft", "known_error": "On oxides and halides with a U in our tests, it told rightly whether a magnet has a net moment or is an antiferromagnet in 158 of 184, missed measured ordered moments by 0.3 μB on average, and gave an order to 10 of 11 that really have none. Its competing phases and elements may have used any of our builds. Put on one zero, their energies agreed within 0.13 meV per atom in nine of ten, but about one magnetic run in fifty ended in another state."}, "notes": ["The moments are spins alone, and a site's is that within a sphere whose radius is about 0.4 of its atom's shortest bond.", "The values with spin–orbit coupling rest on a further run, with no atom moved and the spins started along c. All the others leave it out.", "In our tests on five chlorides and bromides, the gap in r²SCAN with a U was up to 1.5 eV too narrow.", "With spin–orbit coupling a gap in r²SCAN+U+rVV10 is usually too narrow, so it needn't be nearer the real one than the gap without."], "caution": "Some of these results are doubtful; see the notes after them.", "structure": {"cell": {"a": 6.801, "b": 5.078, "c": 14.173, "beta": 116.27}, "sites": [["Pb", "4e", 0.3275, 0.1762, 0.8276], ["Cr", "2a", 0, 0, 0], ["Cl", "4e", 0.0831, 0.7481, 0.3767], ["Cl", "4e", 0.2806, 0.753, 0.1943], ["Cl", "4e", 0.3419, 0.2249, 0.0441]], "relaxed_in": "r²SCAN+U+rVV10 (U = 1 eV on Cr)", "starting_structure": "a calculated one from the Alexandria database"}, "values": {"magnetic_order": "antiferromagnetic", "kind_of_order_is_decided_in_this_method": true, "net_moment_μB_per_formula_unit": 0.0, "site_moments_μB": {"Cr": [3.45, -3.45]}, "with_spin_orbit": {"sizes_of_spin_moments_μB": {"Cr": 3.45}}, "without_it_on_the_same_k_points": {"sizes_of_spin_moments_μB": {"Cr": 3.45}}, "list_of_orders": [{"order": "the ground state's order (spins opposed in none of the Cr–Cr pairs at 5.08 Å, all at 6.80 Å and none at 7.53 Å)", "energy_meV_per_magnetic_atom": -0.6}, {"order": "spins opposed in none of the Cr–Cr pairs at 5.08 Å, none at 6.80 Å and all at 7.53 Å", "energy_meV_per_magnetic_atom": -0.1}, {"order": "spins opposed in none of the Cr–Cr pairs at 5.08 Å, none at 6.80 Å and half at 7.53 Å", "energy_meV_per_magnetic_atom": -0.1}, {"order": "spins opposed in all of the Cr–Cr pairs at 5.08 Å, all at 6.80 Å and half at 7.53 Å", "energy_meV_per_magnetic_atom": -0.1}, {"order": "parallel spins", "energy_meV_per_magnetic_atom": 0}]}, "ground_state": {"method": "r²SCAN+U+rVV10", "program": "dft", "energy_above_hull_meV_per_atom": 33}, "notes_on_the_results": {"notes": ["By their coarse meshes of k-points, the list's energies can be several meV off.", "The lowest orders that were compared lie within 1 meV per magnetic atom of each other, so in this method the crystal would order only below about 10 K, if at all, unless other pairs of spins couple more strongly.", "The crystal's relaxation moved far from the starting structure.", "Spins are parallel out to 5.08 Å, and opposed in all of the Cr–Cr pairs at 6.80 Å and in none at 7.53 Å. The spins form alternating (100) layers, 6.1 Å apart.", "This is the lowest state found from 13 collinear starts. The list's distances and energies, per Cr, are from rougher runs with fewer k-points, on the structure relaxed from parallel spins. With the full k-points, and relaxed only where that promised a gain, this state lies 0.5 meV per Cr below parallel spins. Relaxing this order promised next to no gain, so its structure is the one to which the parallel start relaxed. The list leaves out further states, from 0.0 up.", "The electrons with a U may settle in several states, and this is the lowest that a search found in this cell.", "The ground state's band edges weren't searched for again with spin–orbit coupling, so its gap with that may be too wide."]}}